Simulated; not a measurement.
{"formula": "AgAlSiSe4", "space_group": "I-4", "property": "electronic permittivity and Born charges", "method": {"name": "HSE06 perturbation theory, with the ions held, on the structure from r²SCAN+rVV10", "program": "our DFT code", "known_error": "In our tests of HSE06 on 19 crystals without moments, the electronic permittivity was typically 2% from the measured one, and at worst 35% too low."}, "notes": ["The indices and the reflectance, at normal incidence, hold well below the gap and above the vibrations, and the polarisability is by Clausius and Mossotti's relation. A single permittivity is a mean over directions, and the single index and the reflectance follow from the mean electronic permittivity. The principal indices are listed lowest first, and the birefringence is their spread.", "Tensors have x along a and y in the plane of a and b, and a Born tensor is that of the atom at its site's listed position, with a row for each direction of the field.", "The structure's stability wasn't tested in HSE06.", "The remaining notes are on the crystal's structure and ground state.", "r²SCAN+rVV10 puts Cu's and Ag's filled d levels too high, so such a compound's gap is typically 0.6 to 1.1 eV too narrow, and can close."], "structure": {"cell": {"a": 5.766, "c": 10.184}, "sites": [["Ag", "2a", 0, 0, 0], ["Al", "2c", 0, 0.5, 0.25], ["Si", "2b", 0, 0, 0.5], ["Se", "8g", 0.2166, 0.2304, 0.6354]], "relaxed_in": "r²SCAN+rVV10", "starting_structure": "a guess, made by putting other elements into a structure that a learned potential had relaxed, and scaling its cell"}, "values": {"electronic_permittivity": 6.1, "refractive_index": 2.47, "principal_refractive_indices": [2.447, 2.482, 2.482], "birefringence": 0.035, "reflectance_below_the_gap": 0.18, "electronic_polarisability_Å3_per_formula_unit": 25.5, "electronic_permittivity_tensor": [[6.16, 0, 0], [0, 6.16, 0], [0, 0, 5.99]], "born_charges_e": [{"site": "Ag", "mean": 1.06, "tensor": [[1.22, -0.05, 0], [0.05, 1.22, 0], [0, 0, 0.75]]}, {"site": "Al", "mean": 2.61, "tensor": [[2.52, -0.51, 0], [0.51, 2.52, 0], [0, 0, 2.79]]}, {"site": "Si", "mean": 2.7, "tensor": [[2.66, 0.65, 0], [-0.65, 2.66, 0], [0, 0, 2.77]]}, {"site": "Se", "mean": -1.59, "tensor": [[-1.91, -0.27, -0.66], [-0.22, -1.29, 0.03], [-0.62, 0.23, -1.58]]}]}, "ground_state": {"method": "r²SCAN+rVV10", "program": "our DFT code", "energy_above_hull_meV_per_atom": 0, "magnetic_order": "none"}, "repeats": [{"of": "the electrons' response", "report": ["VASP calculated the response to a field from finite fields in HSE06, on the structure from r²SCAN+rVV10.", "Electronic permittivity ε∞, with the ions held: 6.12 in the plane of a and b and 5.98 along c, with a mean of 6.07. Well below the gap and above the vibrations, the mean gives a refractive index of 2.465, and the birefringence is 0.029, with the lower index for a field along c.", "Born charges in e, as means over directions: Ag +1.06 (principal values +0.75, +1.22 and +1.22), Al +2.60, Si +2.68, Se −1.59 (principal values −2.41, −1.45 and −0.91).", "VASP's response to a field is on a fixed k-mesh, and unlike our DFT code's has no test of its own error. We set its finite fields up to 2.5 times as strong as those from which VASP warns of tunnelling."]}], "run_times": {"this_property": ["Our DFT code, HSE06 single point (7 atoms, 3×3×3 k-mesh): 9 s on 16 vCPUs (AMD EPYC).", "Our DFT code, HSE06 DFPT permittivity and Born charges with their ground state (7 atoms, 3×3×3 k-mesh, further k-points of its own for the field's response): 74 s on 16 vCPUs (AMD EPYC).", "Together these used 22 vCPU-minutes."]}}